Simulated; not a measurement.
{"formula": "K2Hg3Br8", "space_group": "C2/m", "property": "relaxed structure and formation energy", "method": {"name": "r²SCAN+rVV10", "program": "dft"}, "notes": ["The values with spin–orbit coupling rest on a further run, with no atom moved. All the others leave it out.", "The hull is built from a list of measured and predicted phases of these elements, in the same method. Most of those were relaxed by a learned potential and then loosely by DFT, which in a few left the potential's cell as it was.", "A label such as Hg1 counts that element's sites, in the structure's order.", "The formation energy is relative to bcc K, solid Hg and solid Br₂.", "Our list of phases has no other structure of this formula, so none was compared.", "The gap of a halide in r²SCAN+rVV10 is typically 25 to 35% too narrow, by our tests."], "caution": "Some of these results are doubtful; see the notes after them.", "values": {"formation_energy_eV_per_atom": -0.96, "energy_above_hull_meV_per_atom": 39, "cohesive_energy_eV_per_atom": 2.19, "band_gap_eV": 2.62, "gap_is_direct": false, "least_direct_gap_eV": 2.89, "density_g_per_cm3": 4.87, "volume_Å3_per_atom": 34.61, "magnetic_order": "none", "formation_energy_with_spin_orbit_eV_per_atom": -0.957, "band_gap_with_spin_orbit_eV": 2.6, "least_direct_gap_with_spin_orbit_eV": 2.78, "dimensions_of_bonding": 3, "is_polar": false, "nearest_neighbours_Å": {"Hg–Br": 2.47, "K–Br": 3.24}, "neighbours": {"K": "8 Br (7 at 3.24 to 3.49 and 1 at 4.08 Å) and 1 Hg at 3.99 Å [KBr₈ cube; 1 more Br at 4.88 Å]", "Hg1": "6 Br (2 at 2.47 and 4 at 3.17 Å, the nearest two 180° apart)", "Hg2": "4 Br (2 at 2.54 and 2 at 2.83 Å) [HgBr₄, with angles of 86, 98, 107 and 146°]", "Br1": "1 Hg at 2.47 Å and 2 K at 3.37 and 4.08 Å", "Br2": "2 Hg at 2.83 Å (94° apart) and 2 K at 3.33 and 3.49 Å", "Br3": "2 Hg at 2.54 and 3.17 Å and 2 K at 3.24 and 3.39 Å"}, "lowest_mixture_of_other_formulas": [{"formula": "KHgBr3", "space_group": "Pnma", "share_of_atoms": 0.769, "formation_energy_eV_per_atom": -1.136, "structure_is_by_analogy": true}, {"formula": "HgBr2", "space_group": "Cmc2_1", "share_of_atoms": 0.231, "formation_energy_eV_per_atom": -0.542, "structure_is_from": "the Materials Project"}], "energy_above_that_mixture_meV_per_atom": 39}, "structure": {"cell": {"a": 14.731, "b": 10.55, "c": 5.966, "beta": 103.94}, "sites": [["K", "4i", 0.2743, 0, 1.0368], ["Hg", "2a", 0, 0, 0], ["Hg", "4h", 0, 0.3042, 0.5], ["Br", "4i", 0.1195, 0, 0.37], ["Br", "4i", 0.3894, 0, 0.6202], ["Br", "8j", 0.1136, 0.2334, 0.8706]], "relaxed_in": "r²SCAN+rVV10", "before_relaxation": {"source": "a calculated one from the Open Quantum Materials Database", "space_group": "C2/m", "cell": {"a": 14.785, "b": 10.489, "c": 7.01, "beta": 105.03}, "sites": [["K", "4i", 0.2895, 0, 0.9877], ["Hg", "2a", 0, 0, 0], ["Hg", "4h", 0, 0.3066, 0.5], ["Br", "4i", 0.1409, 0, 0.287], ["Br", "4i", 0.3927, 0, 0.6187], ["Br", "8j", 0.1119, 0.2238, 0.823]]}}, "notes_on_the_results": {"notes": ["DFT reaches this structure both by itself and after a learned potential has taken the relaxation's first steps. No distortion of lower symmetry was looked for, except any that an order of spins or orbitals brings, so the crystal may be unstable against one.", "The crystal's relaxation moved far from the starting structure.", "Through its 6 Br, Hg1 shares corners with 4 Hg (Hg–Br–Hg 99°). Through its 4 Br, Hg2 shares an edge with 1 Hg, and corners with 2 Hg (Hg–Br–Hg 99°). That count leaves out K.", "No moments survive from a start with parallel spins.", "The band gap is indirect, from the zone-boundary point k = (0, 0, 0.5) to Γ. The least direct gap lies at Γ. Here k is in the reciprocal axes of the conventional cell."], "on_the_method": {"known_error": "On compounds with a large volume per atom in our tests, it missed measured formation enthalpies by 0.06 eV per atom and volumes by 1.7% on average. Its competing phases and elements may have used any of our builds. Put on one zero, their energies agreed within 0.13 meV per atom in nine of ten, but about one magnetic run in fifty ended in another state."}}, "run_times": {"relaxation_and_ground_state": ["The learned potential PET-MAD, first guess at the structure, which DFT may not use (13 atoms): 17 s on 4 vCPUs (AMD EPYC).", "r²SCAN+rVV10 single point, 2 runs (13 atoms): 8 s (30 k-points, spin-polarised) and 11 s (80 k-points) on 16 vCPUs (Intel Xeon).", "r²SCAN+rVV10 single point, 2 runs (13 atoms): 19 s (18 k-points) and 22 s (24 k-points, spin-polarised) on 4 vCPUs (Intel Xeon).", "r²SCAN+rVV10 relaxation, 3 runs (13 atoms): from 7 s (18 k-points, 2 steps) to 25 s (30 k-points, 9 steps) on 16 vCPUs (Intel Xeon), summing to 45 s.", "r²SCAN+rVV10 single point with band energies, 2 runs (13 atoms, 30 k-points): 7 s (bands at 21 k-points) and 14 s (bands at 77 k-points) on 16 vCPUs (Intel Xeon).", "r²SCAN+rVV10+SOC single point with band energies (13 atoms, 18 k-points, bands at 11 k-points): 10 s on 16 vCPUs (Intel Xeon).", "Together these used 29 vCPU-minutes."]}}